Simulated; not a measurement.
{"formula": "Sc3Au4Al7", "space_group": "C2/m", "property": "Mössbauer parameters", "of": {"nucleus": "197Au"}, "method": {"name": "r²SCAN", "program": "dft", "known_error": "Those of linear gold(I) were 11 to 38% too small, and those of square-planar gold(III) up to 1.9 mm/s off, most of all where the measured one is near zero."}, "notes": ["Spin–orbit coupling is left out, which can move the gradients at and beside Au. In our tests it moved some heavy elements' by next to nothing, and Bi's in Bi₂Se₃ by over half.", "The line was fitted to shifts from −1.47 to +2.45 mm/s, so one outside that range may be further off."], "structure": {"cell": {"a": 15.569, "b": 4.17, "c": 9.54, "beta": 126.67}, "sites": [["Sc", "2a", 0, 0, 0], ["Sc", "4i", 0.3099, 0, 0.3104], ["Au", "4i", 0.1225, 0, 0.8435], ["Au", "4i", 0.3457, 0, 0.7327], ["Al", "2c", 0, 0, 0.5], ["Al", "4i", 0.1556, 0, 0.4282], ["Al", "4i", 0.3224, 0, 0.9694], ["Al", "4i", 0.4944, 0, 0.6955]], "relaxed_in": "r²SCAN", "starting_structure": "a calculated one from the Alexandria database"}, "values": {"sites": {"Au1": {"isomer_shift_mm_per_s": null, "quadrupole_splitting_mm_per_s": 2.0, "Vzz_1e21_V_per_m2": 18.7, "asymmetry": 0.21, "Vzz_axis": "at 65° to its shortest bond (to Al)"}, "Au2": {"isomer_shift_mm_per_s": null, "quadrupole_splitting_mm_per_s": 0.84, "Vzz_1e21_V_per_m2": 7.57, "asymmetry": 0.52, "Vzz_axis": "at 34° to its shortest bond (to Al)"}}}, "ground_state": {"method": "r²SCAN", "program": "dft", "energy_above_hull_meV_per_atom": 7, "magnetic_order": "none"}, "notes_on_the_results": {"notes": ["The parameters are for atoms at rest. Velocities are for the γ ray of 77.3 keV. The splitting has the sign of eQVzz, for the ground level's tabulated quadrupole moment Q of +547 mb (Stone, IAEA, INDC(NDS)-0833, 2021). A site's number counts its element's sites in the structure's order.", "At Au1 the isomer shift comes out as +5.28 mm/s.", "At Au2 the isomer shift comes out as +5.55 mm/s.", "By Löwdin's projections in the DFT code, Au1's d orbitals hold 9.53 electrons, and dxy + dx²−y² − (dxz + dyz)/2 − dz² is 0.00, with z along the axis of Vzz; Au2's d orbitals hold 9.54 electrons, and dxy + dx²−y² − (dxz + dyz)/2 − dz² is −0.02, with z along the axis of Vzz. These counts move charge from anions to cations, so they compare only between sites with like neighbours, and to about 0.03 electron. A positive imbalance makes Vzz more positive, but uneven p orbitals, which aren't counted, often outweigh it.", "The isomer shift is against a source in Pt, from the density at the nucleus by a straight line that is fitted to the measured shifts of 12 sites. It misses those by nearly a fifth of their range, so the shift isn't given as a value."]}, "run_times": {"this_property": ["r²SCAN single point with electric field gradients (14 atoms, 768 k-points): 2.1 min on 4 vCPUs (Intel Xeon).", "r²SCAN single point with electric field gradients on a coarser k-mesh as a check (14 atoms, 400 k-points): 71 s on 4 vCPUs (Intel Xeon).", "r²SCAN single point (14 atoms, 400 k-points): 20 s on 16 vCPUs (AMD EPYC).", "Together these used 19 vCPU-minutes."]}}